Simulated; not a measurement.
{"formula": "Au4Zn5", "space_group": "I4/mmm", "property": "plasma frequency and Fermi velocity", "method": {"name": "r²SCAN", "program": "The DFT code and BoltzTraP2 26.3.1", "known_error": "In our tests on 28 metals, its plasma frequencies missed the measured ones by 13% in the median and were mostly too high, most of all in the magnets Fe and FeSn, at 1.7 and 2.6 times the measured."}, "notes": ["BoltzTraP2 interpolated the bands from 938 irreducible k-points. The sums over the Fermi surface are at 300 K, without spin–orbit coupling. The plasma frequency is Drude's, unscreened. All electrons are taken to have one mean free path λ, which isn't calculated. Correlations that make electrons heavier are left out."], "values": {"plasma_frequency_eV": 8.17, "rms_fermi_velocity_1e5_m_per_s": 12.7, "resistivity_times_mean_free_path_1e-16_ohm_m2": 9.69, "lowest_plasma_frequency_eV": 8.17, "highest_plasma_frequency_eV": 8.18, "resistivity_times_mean_free_path_along_best_axis_1e-16_ohm_m2": 9.62, "resistivity_times_mean_free_path_along_worst_axis_1e-16_ohm_m2": 9.72}, "structure": {"cell": {"a": 8.374, "c": 3.986}, "sites": [["Au", "8i", 0.3153, 0, 0], ["Zn", "2a", 0, 0, 0], ["Zn", "8h", 0.3338, 0.3338, 0]], "relaxed_in": "r²SCAN", "starting_structure": "a calculated one from the Alexandria database"}, "ground_state": {"method": "r²SCAN", "program": "dft", "energy_above_hull_meV_per_atom": 51, "magnetic_order": "none"}, "notes_on_the_results": {"notes": ["The plasma frequency is 8.17 eV in the ab plane and 8.18 along c, with a root mean square of 8.17. On their own k-mesh, these sums have 0.24 states per eV and atom at the Fermi level.", "The resistivity times λ is 9.72 × 10⁻¹⁶ Ω m² in the ab plane and 9.62 along c, with a harmonic mean of 9.69.", "The remaining notes are on the crystal's structure and ground state.", "Another structure of this formula, one from Alexandria in space group C2/m, lies 25 meV per atom below the crystal."]}, "run_times": {"this_property": ["r²SCAN single point with band energies, 2 runs (9 atoms, 320 k-points): 25 s (bands at 78 k-points) and 33 s (bands at 150 k-points) on 4 vCPUs (Intel Xeon).", "r²SCAN single point with band energies, 5 runs (9 atoms, 320 k-points): from 8 s (bands at 320 k-points) to 18 s (bands at 938 k-points) on 16 vCPUs, summing to 63 s.", "BoltzTraP2, band interpolation and Boltzmann transport, 4 runs (9 atoms, 5 bands): from 9 s (357 irreducible k-points) to 15 s (938 irreducible k-points) on 4 vCPUs (AMD EPYC), summing to 49 s.", "Together these used 24 vCPU-minutes."]}}